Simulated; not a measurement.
{"material": "amorphous Ti₀.₇Ga₀.₃O₁.₈₅ on monolayer MoTe₂", "family": "amorphous insulators on monolayer channels", "design": {"channel": "MoTe2", "host": "Ti", "guest": "Ga", "share": 0.3, "nitrogen": 0}, "what": "one periodic stack of amorphous Ti₀.₇Ga₀.₃O₁.₈₅ and monolayer MoTe₂, with two interfaces", "formula": "Ga16Mo12Ti37H8O102Te24", "method": "A stack is periodic, with one perfect trigonal prismatic sheet of 12 formula units between the two faces of a film of the insulator. The film was melted and quenched alone by the learned potential PET-MAD, with every mass set to 25 u, and four hydrogens on each face, which extra anions balance (two H₂O in an oxide). Restraints kept it within 21 Å, the anions apart, and each hydrogen on an anion near its face. That potential, with D3's dispersion, laid the sheet on the film and set the stack's height. Then r²SCAN+rVV10 relaxed its atoms for up to about eight steps at Γ, and r²SCAN at one other k-point lined up the sheet and the film's middle by the potentials at their atoms. The insulator's edges are medians over 6 cells of the glass alone, which PET-MAD quenched and r²SCAN relaxed. They are from PBE0 with 1/ε∞ of exact exchange, in one snapshot of PET-MAD's zero-point and 300 K vibrations. The sheet is cut from the 2H crystal, as r²SCAN+rVV10 relaxes that. Its edges are the free sheet's in HSE06, each moved as spin–orbit coupling moves r²SCAN's. The code is our DFT code, but for the crystal, the spin–orbit shifts and the glass's ε∞, which are VASP's.", "check_against_measurements": {"summary": "This method failed its check, against 20 barriers for holes by photoemission on MoS₂ and WS₂ of one or more layers. A change of insulator was 1.31 eV off (root mean square), where 0.5 was allowed and predicting no change gives 1.28. The values were 1.0 eV off, and the worst, one each of TiO₂ and ZnO, 2.5 eV. Three changes of channel on silica were 0.95 eV off, against 0.57. Six conduction edges by internal photoemission were from 0.4 eV too low to 1.4 eV too high. These figures are from before hydrogen was tethered to the anions in the melt. The channel's gap, which the barrier for electrons subtracts, is unchecked, as are the density, the permittivity and the bonds.", "properties": {}}, "caveats": ["The barriers rest on the dipoles of the film's faces, which the potential and the assumed amount of hydrogen set, and the standard errors leave that out. The potential feels no long-range field, and nothing keeps a film unpolarised. So a stack's barriers are for the film's middle, between faces whose own can differ by 2 eV. An insulator that is grown on a sheet may meet it quite differently, and its screening of the sheet's gap isn't included.", "A stack has a gap if r²SCAN gives it over 0.3 eV at its one k-point. The others are averaged in, and the mean is unsound if they are the majority.", "By our own rule, a cell is partly crystallised if its cations' strongest Bragg peak is over half a perfect crystal's. Glassy ones have 0.15 to 0.4 of it, and some lie between.", "The hybrid's gaps of these glasses can miss those of real films by about 2 eV either way. Silica's is 9.9 eV against a measured 8.9 (Afanas'ev and Stesmans, 2000).", "The quick quench leaves defects in some films, such as molecules of water, or silicon with under four anions."], "this_stack": {"electron_barrier_ev": 0.131, "hole_barrier_ev": 3.516, "r2scan_gap_at_one_k_point_ev": 0.627}, "mean_of_all_stacks": {"electron_barrier_ev": 0.142, "hole_barrier_ev": 3.504, "percent_with_a_gap": 100.0}, "partly_crystallised": false, "strongest_bragg_peak_of_the_cations": 0.213, "closest_pair_across_without_hydrogen": {"atoms": "Te–O", "angstrom": 3.12}, "hydrogens_on_no_anion": 0, "oxygens_with_two_or_more_hydrogens": 0, "quench_ps": 15.0, "structure_from_learned_potential": {"lattice_angstrom": [[12.271, 0.0, 0.0], [-6.135, 10.627, 0.0], [0.0, 0.0, 26.545]], "sites_fractional": [["Mo", 0.1711, 0.6787, 0.0744], ["Te", 0.8405, 0.345, 0.0078], ["Te", 0.8361, 0.3455, 0.1424], ["Mo", 0.3365, 0.0095, 0.0728], ["Te", 0.0056, 0.6785, 0.006], ["Te", 0.0045, 0.6785, 0.1424], ["Mo", 0.1713, 0.1797, 0.074], ["Te", 0.8388, 0.8466, 0.0058], ["Te", 0.8377, 0.8438, 0.1419], ["Mo", 0.3383, 0.5116, 0.0745], ["Te", 0.0036, 0.1794, 0.0072], ["Te", 0.0044, 0.1773, 0.1426], ["Mo", 0.5044, 0.8457, 0.074], ["Te", 0.1704, 0.5106, 0.0074], ["Te", 0.1724, 0.5132, 0.1426], ["Mo", 0.5036, 0.3437, 0.0734], ["Te", 0.1699, 0.0118, 0.0059], ["Te", 0.1717, 0.0124, 0.1401], ["Mo", 0.6721, 0.6807, 0.0727], ["Te", 0.3376, 0.345, 0.0062], ["Te", 0.3391, 0.3449, 0.142], ["Mo", 0.8377, 0.0115, 0.0744], ["Te", 0.5032, 0.6783, 0.0061], ["Te", 0.5061, 0.6792, 0.1414], ["Mo", 0.6711, 0.178, 0.074], ["Te", 0.3373, 0.8433, 0.0058], ["Te", 0.3377, 0.8457, 0.1417], ["Mo", 0.8394, 0.5128, 0.074], ["Te", 0.5035, 0.1764, 0.0061], ["Te", 0.502, 0.1749, 0.14], ["Mo", 0.0037, 0.8439, 0.0737], ["Te", 0.6717, 0.5111, 0.0061], ["Te", 0.6714, 0.5143, 0.1394], ["Mo", 0.0049, 0.3454, 0.0758], ["Te", 0.6712, 0.012, 0.0061], ["Te", 0.6709, 0.0117, 0.1421], ["O", 0.9495, 0.0749, 0.822], ["O", 0.3383, 0.8615, 0.3511], ["O", 0.9611, 0.1609, 0.5511], ["O", 0.1483, 0.099, 0.2958], ["Ti", 0.4235, 0.6825, 0.7483], ["Ti", 0.1745, 0.5708, 0.4178], ["O", 0.477, 0.1902, 0.8348], ["O", 0.6155, 0.3516, 0.2244], ["O", 0.8133, 0.4629, 0.7168], ["Ti", 0.974, 0.9542, 0.4444], ["O", 0.1665, 0.3675, 0.5135], ["O", 0.8653, 0.4892, 0.2796], ["Ti", 0.4526, 0.9457, 0.4015], ["O", 0.6903, 0.5387, 0.4602], ["O", 0.6698, 0.5833, 0.263], ["O", 0.8668, 0.742, 0.33], ["O", 0.3047, 0.6743, 0.7032], ["O", 0.0553, 0.166, 0.4267], ["O", 0.1312, 0.2966, 0.7474], ["Ga", 0.6634, 0.0252, 0.6601], ["O", 0.0018, 0.898, 0.7125], ["O", 0.6826, 0.0169, 0.7272], ["Ti", 0.1095, 0.8311, 0.79], ["O", 0.6121, 0.263, 0.5209], ["O", 0.144, 0.85, 0.5355], ["O", 0.0018, 0.5872, 0.6462], ["Ga", 0.1932, 0.3195, 0.4499], ["O", 0.6466, 0.281, 0.3167], ["Ti", 0.185, 0.9608, 0.6899], ["O", 0.462, 0.2557, 0.6088], ["O", 0.3397, 0.9972, 0.6613], ["Ti", 0.6979, 0.4246, 0.2848], ["O", 0.9749, 0.9606, 0.5172], ["Ti", 0.0706, 0.7206, 0.5917], ["O", 0.8121, 0.0804, 0.3601], ["O", 0.3415, 0.0279, 0.2726], ["O", 0.4988, 0.5996, 0.4459], ["Ga", 0.318, 0.1459, 0.3013], ["O", 0.7452, 0.3798, 0.8172], ["O", 0.9615, 0.6456, 0.7925], ["O", 0.2107, 0.8194, 0.8355], ["O", 0.7145, 0.3167, 0.4283], ["O", 0.7255, 0.9365, 0.5194], ["O", 0.5488, 0.6843, 0.7141], ["Ti", 0.1528, 0.0023, 0.5223], ["O", 0.2932, 0.1442, 0.3729], ["Ti", 0.1319, 0.1662, 0.3564], ["Ti", 0.378, 0.1641, 0.7807], ["Ti", 0.3787, 0.2777, 0.5518], ["Ti", 0.702, 0.986, 0.4579], ["O", 0.0922, 0.8803, 0.6314], ["O", 0.8726, 0.9358, 0.2888], ["O", 0.1788, 0.1474, 0.5568], ["O", 0.6768, 0.276, 0.914], ["Ti", 0.3663, 0.2826, 0.6624], ["Ti", 0.9174, 0.8132, 0.649], ["O", 0.63, 0.1627, 0.6548], ["O", 0.3313, 0.6407, 0.3897], ["O", 0.4218, 0.3156, 0.2969], ["O", 0.083, 0.6211, 0.5436], ["Ti", 0.5042, 0.6903, 0.3912], ["O", 0.3447, 0.1102, 0.5173], ["O", 0.8199, 0.1644, 0.4502], ["O", 0.6071, 0.0599, 0.4862], ["Ga", 0.4911, 0.1195, 0.6914], ["O", 0.8628, 0.8953, 0.6142], ["O", 0.0491, 0.3923, 0.5829], ["O", 0.0653, 0.5257, 0.7331], ["O", 0.7781, 0.8241, 0.7658], ["O", 0.1269, 0.6936, 0.4352], ["O", 0.6634, 0.553, 0.7785], ["O", 0.1491, 0.7938, 0.7222], ["Ga", 0.6793, 0.6691, 0.7346], ["O", 0.4882, 0.3442, 0.4165], ["O", 0.3258, 0.2963, 0.4786], ["Ti", 0.9007, 0.2394, 0.6069], ["Ti", 0.5778, 0.9926, 0.7777], ["O", 0.2694, 0.3394, 0.382], ["O", 0.9457, 0.0765, 0.7284], ["O", 0.8931, 0.2979, 0.6684], ["Ti", 0.2301, 0.8719, 0.2956], ["O", 0.2233, 0.5948, 0.4852], ["Ti", 0.8159, 0.9408, 0.3529], ["O", 0.67, 0.4905, 0.3505], ["Ga", 0.2894, 0.6939, 0.3232], ["Ti", 0.8579, 0.9938, 0.5614], ["Ti", 0.3895, 0.9033, 0.6107], ["Ti", 0.829, 0.5431, 0.651], ["Ti", 0.9488, 0.2331, 0.3902], ["O", 0.6549, 0.0964, 0.8322], ["O", 0.9519, 0.8032, 0.4369], ["O", 0.2302, 0.0061, 0.7618], ["O", 0.5079, 0.4326, 0.5361], ["O", 0.8139, 0.933, 0.4305], ["Ga", 0.221, 0.754, 0.4988], ["Ga", 0.7437, 0.477, 0.4105], ["O", 0.4727, 0.8241, 0.7879], ["Ti", 0.4483, 0.0248, 0.508], ["Ti", 0.9883, 0.8888, 0.3068], ["O", 0.4916, 0.0644, 0.5774], ["Ti", 0.0718, 0.4636, 0.5214], ["O", 0.0455, 0.2399, 0.3363], ["O", 0.1079, 0.8422, 0.3456], ["O", 0.9, 0.6851, 0.6014], ["Ti", 0.6415, 0.2352, 0.8467], ["O", 0.552, 0.8606, 0.4205], ["O", 0.9947, 0.9863, 0.3687], ["O", 0.0896, 0.3961, 0.4242], ["O", 0.7939, 0.0616, 0.6173], ["O", 0.0823, 0.8627, 0.2531], ["Ti", 0.1582, 0.6637, 0.6906], ["O", 0.1641, 0.0302, 0.4549], ["Ti", 0.9143, 0.3876, 0.7246], ["Ga", 0.9526, 0.4899, 0.3346], ["O", 0.4475, 0.718, 0.3099], ["O", 0.2217, 0.7596, 0.6267], ["O", 0.5894, 0.0638, 0.3714], ["Ga", 0.7867, 0.5198, 0.7809], ["Ga", 0.7015, 0.228, 0.3686], ["O", 0.5105, 0.8927, 0.6407], ["Ga", 0.9712, 0.1995, 0.7772], ["O", 0.9146, 0.393, 0.4953], ["Ti", 0.6248, 0.2475, 0.5883], ["O", 0.7878, 0.6644, 0.6825], ["O", 0.8807, 0.3241, 0.3596], ["O", 0.1234, 0.57, 0.345], ["O", 0.7205, 0.4137, 0.6157], ["O", 0.3519, 0.5431, 0.7866], ["Ga", 0.0228, 0.7327, 0.3985], ["O", 0.8936, 0.2878, 0.7775], ["Ti", 0.753, 0.2562, 0.4898], ["O", 0.4824, 0.0589, 0.7548], ["O", 0.4472, 0.0988, 0.4352], ["Ti", 0.3496, 0.1671, 0.4383], ["O", 0.3678, 0.3998, 0.6987], ["Ti", 0.9312, 0.938, 0.7698], ["Ga", 0.0909, 0.1814, 0.6942], ["Ga", 0.3027, 0.3895, 0.7633], ["O", 0.9085, 0.5627, 0.3874], ["O", 0.2372, 0.7463, 0.2663], ["Ga", 0.6896, 0.647, 0.3287], ["O", 0.6694, 0.7785, 0.3558], ["Ti", 0.4313, 0.3874, 0.358], ["O", 0.3645, 0.853, 0.5445], ["O", 0.3493, 0.8885, 0.4601], ["O", 0.4501, 0.2367, 0.7146], ["O", 0.5001, 0.5546, 0.3491], ["O", 0.7745, 0.2413, 0.5669], ["Ti", 0.5264, 0.4712, 0.4695], ["O", 0.0113, 0.8845, 0.816], ["O", 0.2097, 0.1343, 0.6781], ["O", 0.0592, 0.2306, 0.6356], ["Ti", 0.1397, 0.2732, 0.5732], ["O", 0.3083, 0.3398, 0.6008], ["O", 0.3207, 0.2659, 0.7938], ["H", 0.5854, 0.5503, 0.2505], ["H", 0.5293, 0.2915, 0.2326], ["H", 0.4958, 0.7888, 0.2881], ["H", 0.1103, 0.922, 0.2254], ["H", 0.2858, 0.8156, 0.8275], ["H", 0.7111, 0.365, 0.9191], ["H", 0.9585, 0.0795, 0.8579], ["H", 0.0046, 0.5992, 0.7845]]}, "structure_after_r2scan": {"lattice_angstrom": [[12.271, 0.0, 0.0], [-6.135, 10.627, 0.0], [0.0, 0.0, 26.545]], "sites_fractional": [["Mo", 0.219, 0.6564, 0.0704], ["Te", 0.8867, 0.3208, 0.002], ["Te", 0.8842, 0.321, 0.1386], ["Mo", 0.386, 0.9852, 0.0697], ["Te", 0.0525, 0.6547, 0.0021], ["Te", 0.0516, 0.6545, 0.1385], ["Mo", 0.2189, 0.1571, 0.0699], ["Te", 0.8853, 0.8216, 0.0015], ["Te", 0.8844, 0.8206, 0.1384], ["Mo", 0.3862, 0.4866, 0.0705], ["Te", 0.0515, 0.155, 0.0024], ["Te", 0.0516, 0.1534, 0.1385], ["Mo", 0.5496, 0.8198, 0.07], ["Te", 0.218, 0.4871, 0.0036], ["Te", 0.2185, 0.488, 0.1379], ["Mo", 0.5497, 0.3189, 0.07], ["Te", 0.2179, 0.9875, 0.0029], ["Te", 0.2192, 0.9885, 0.136], ["Mo", 0.7191, 0.6574, 0.0696], ["Te", 0.3853, 0.3213, 0.0018], ["Te", 0.3854, 0.3203, 0.1386], ["Mo", 0.8864, 0.987, 0.0701], ["Te", 0.5505, 0.6539, 0.0022], ["Te", 0.5521, 0.6547, 0.1379], ["Mo", 0.7195, 0.1558, 0.0697], ["Te", 0.3845, 0.8198, 0.0016], ["Te", 0.3852, 0.8208, 0.1387], ["Mo", 0.8878, 0.4876, 0.0699], ["Te", 0.5504, 0.1522, 0.002], ["Te", 0.5516, 0.1523, 0.1369], ["Mo", 0.0489, 0.8189, 0.07], ["Te", 0.7188, 0.4881, 0.0033], ["Te", 0.7198, 0.4894, 0.1364], ["Mo", 0.05, 0.3194, 0.0709], ["Te", 0.7184, 0.9872, 0.0027], ["Te", 0.7185, 0.9876, 0.1372], ["O", 0.9465, 0.0752, 0.8256], ["O", 0.3317, 0.8787, 0.3545], ["O", 0.9501, 0.1694, 0.5526], ["O", 0.1537, 0.1199, 0.298], ["Ti", 0.4039, 0.6799, 0.7486], ["Ti", 0.1604, 0.5781, 0.4176], ["O", 0.4917, 0.2102, 0.8315], ["O", 0.5816, 0.3139, 0.232], ["O", 0.7963, 0.4762, 0.7095], ["Ti", 0.9647, 0.9649, 0.4432], ["O", 0.1553, 0.3758, 0.5156], ["O", 0.822, 0.4771, 0.2867], ["Ti", 0.4449, 0.9518, 0.405], ["O", 0.6809, 0.5442, 0.4682], ["O", 0.6547, 0.5731, 0.2644], ["O", 0.8733, 0.7529, 0.3255], ["O", 0.275, 0.6591, 0.7058], ["O", 0.0469, 0.1749, 0.4268], ["O", 0.1299, 0.2987, 0.7496], ["Ga", 0.6488, 0.0267, 0.6603], ["O", 0.9891, 0.9012, 0.7139], ["O", 0.6682, 0.0139, 0.7272], ["Ti", 0.0957, 0.8313, 0.7904], ["O", 0.5931, 0.2566, 0.5222], ["O", 0.1318, 0.8571, 0.5364], ["O", 0.9856, 0.5924, 0.6438], ["Ga", 0.1841, 0.3283, 0.4516], ["O", 0.6082, 0.2786, 0.3318], ["Ti", 0.1717, 0.963, 0.6923], ["O", 0.446, 0.2565, 0.6107], ["O", 0.3248, 0.9982, 0.6629], ["Ti", 0.6531, 0.4061, 0.2891], ["O", 0.9619, 0.9679, 0.5164], ["Ti", 0.058, 0.7284, 0.5926], ["O", 0.8128, 0.0936, 0.3567], ["O", 0.3506, 0.0527, 0.277], ["O", 0.4808, 0.5773, 0.4312], ["Ga", 0.3257, 0.1689, 0.3068], ["O", 0.7493, 0.3726, 0.792], ["O", 0.9409, 0.6499, 0.7901], ["O", 0.1959, 0.8153, 0.835], ["O", 0.7101, 0.3319, 0.4343], ["O", 0.7191, 0.9466, 0.5167], ["O", 0.5323, 0.6922, 0.713], ["Ti", 0.1383, 0.0087, 0.523], ["O", 0.2808, 0.1448, 0.3765], ["Ti", 0.1322, 0.1842, 0.3578], ["Ti", 0.3737, 0.166, 0.7824], ["Ti", 0.3597, 0.2786, 0.5539], ["Ti", 0.6891, 0.9942, 0.4543], ["O", 0.0805, 0.885, 0.6328], ["O", 0.8706, 0.946, 0.2871], ["O", 0.164, 0.1537, 0.558], ["O", 0.7111, 0.3032, 0.9], ["Ti", 0.3541, 0.2853, 0.6637], ["Ti", 0.9052, 0.8214, 0.6489], ["O", 0.6175, 0.1661, 0.6564], ["O", 0.317, 0.6496, 0.3885], ["O", 0.4279, 0.3393, 0.3068], ["O", 0.0734, 0.6295, 0.544], ["Ti", 0.4942, 0.696, 0.3833], ["O", 0.3318, 0.115, 0.5192], ["O", 0.8095, 0.1742, 0.4496], ["O", 0.5985, 0.0633, 0.4906], ["Ga", 0.4766, 0.1181, 0.6923], ["O", 0.8553, 0.9085, 0.6146], ["O", 0.0359, 0.3977, 0.5864], ["O", 0.0279, 0.5218, 0.735], ["O", 0.7639, 0.8251, 0.7674], ["O", 0.1154, 0.7047, 0.4357], ["O", 0.6421, 0.5533, 0.7757], ["O", 0.132, 0.7923, 0.7226], ["Ga", 0.6625, 0.6757, 0.733], ["O", 0.4808, 0.3486, 0.4215], ["O", 0.3102, 0.2984, 0.4812], ["Ti", 0.8883, 0.2481, 0.6133], ["Ti", 0.5634, 0.9876, 0.7777], ["O", 0.267, 0.3498, 0.3853], ["O", 0.9367, 0.0808, 0.7317], ["O", 0.871, 0.2994, 0.675], ["Ti", 0.2324, 0.8941, 0.2959], ["O", 0.2107, 0.6016, 0.4846], ["Ti", 0.8132, 0.9523, 0.3508], ["O", 0.6461, 0.5088, 0.359], ["Ga", 0.2779, 0.709, 0.3256], ["Ti", 0.8467, 0.0025, 0.5603], ["Ti", 0.3725, 0.9032, 0.6123], ["Ti", 0.8115, 0.5501, 0.6472], ["Ti", 0.9419, 0.244, 0.3895], ["O", 0.6466, 0.0944, 0.8304], ["O", 0.9401, 0.8135, 0.4342], ["O", 0.2213, 0.0073, 0.7628], ["O", 0.4881, 0.4342, 0.5393], ["O", 0.8054, 0.946, 0.4281], ["Ga", 0.2082, 0.7605, 0.4991], ["Ga", 0.7312, 0.4891, 0.4148], ["O", 0.4527, 0.8203, 0.7883], ["Ti", 0.4397, 0.0326, 0.5106], ["Ti", 0.9922, 0.908, 0.3046], ["O", 0.476, 0.066, 0.5806], ["Ti", 0.0617, 0.4716, 0.5242], ["O", 0.0455, 0.2583, 0.3373], ["O", 0.1063, 0.8588, 0.3453], ["O", 0.8888, 0.6971, 0.5999], ["Ti", 0.654, 0.2445, 0.8378], ["O", 0.5396, 0.8582, 0.4218], ["O", 0.9893, 0.9983, 0.3675], ["O", 0.0811, 0.4038, 0.4238], ["O", 0.7804, 0.0694, 0.6178], ["O", 0.0913, 0.8903, 0.2521], ["Ti", 0.1331, 0.6573, 0.6912], ["O", 0.1522, 0.0365, 0.4563], ["Ti", 0.8774, 0.379, 0.7346], ["Ga", 0.9315, 0.4969, 0.3361], ["O", 0.4486, 0.7602, 0.3164], ["O", 0.2063, 0.7605, 0.6293], ["O", 0.6004, 0.0695, 0.3846], ["Ga", 0.77, 0.5275, 0.7734], ["Ga", 0.6904, 0.2363, 0.3761], ["O", 0.4943, 0.8938, 0.6431], ["Ga", 0.9751, 0.2044, 0.7823], ["O", 0.9077, 0.3969, 0.4981], ["Ti", 0.6107, 0.2499, 0.5899], ["O", 0.7711, 0.674, 0.6803], ["O", 0.8667, 0.332, 0.3616], ["O", 0.1044, 0.5836, 0.3459], ["O", 0.7019, 0.4193, 0.6121], ["O", 0.3457, 0.5445, 0.7887], ["Ga", 0.0148, 0.7448, 0.3964], ["O", 0.8926, 0.286, 0.7844], ["Ti", 0.7428, 0.2591, 0.4929], ["O", 0.4698, 0.0563, 0.7554], ["O", 0.4403, 0.1053, 0.4372], ["Ti", 0.3424, 0.1751, 0.4401], ["O", 0.3672, 0.4067, 0.7012], ["Ti", 0.9183, 0.9393, 0.7716], ["Ga", 0.0789, 0.1839, 0.6958], ["Ga", 0.3009, 0.3914, 0.7656], ["O", 0.893, 0.5739, 0.389], ["O", 0.2369, 0.7653, 0.2682], ["Ga", 0.7012, 0.6626, 0.3251], ["O", 0.6678, 0.7829, 0.3541], ["Ti", 0.4404, 0.4254, 0.3638], ["O", 0.3494, 0.8559, 0.5462], ["O", 0.3421, 0.8954, 0.4623], ["O", 0.4361, 0.2346, 0.7162], ["O", 0.476, 0.5733, 0.3353], ["O", 0.7635, 0.2502, 0.5695], ["Ti", 0.5155, 0.4719, 0.4723], ["O", 0.0012, 0.8882, 0.8167], ["O", 0.1968, 0.1367, 0.6795], ["O", 0.0419, 0.2358, 0.6388], ["Ti", 0.1235, 0.28, 0.5754], ["O", 0.2905, 0.3397, 0.6047], ["O", 0.3172, 0.2676, 0.7968], ["H", 0.5737, 0.5543, 0.2515], ["H", 0.5233, 0.225, 0.2368], ["H", 0.4771, 0.7422, 0.2856], ["H", 0.12, 0.9504, 0.2244], ["H", 0.2704, 0.8094, 0.828], ["H", 0.7187, 0.3765, 0.9169], ["H", 0.9712, 0.0775, 0.8601], ["H", 0.9825, 0.6039, 0.7783]]}, "definitions": "The barrier for holes is the channel's valence edge less the insulator's, and that for electrons is the insulator's conduction edge less the channel's. By our own rule, the glass's valence edge passes over one filled level for every 20 anions, which in oxides usually puts it 0.2 to 0.7 eV under the highest, and with nitrogen can put it further. Its conduction edge passes over up to as many empty levels that are spread over fewer than ten atoms.", "run_times": ["r²SCAN and HSE06 on the channel in our DFT code, 2 runs (3 to 12 atoms): 17 to 235 s each on 16 vCPUs (AMD EPYC, Intel Xeon).", "melt, quench and vibrations of the glass with PET-MAD, 6 runs (114 atoms): 1,503 to 3,183 s each on 4 vCPUs (AMD EPYC, Intel Xeon).", "r²SCAN relaxation of the glass in our DFT code, 6 runs (114 atoms): 190 to 636 s each on 16 vCPUs (AMD EPYC).", "levels of the glass in our DFT code, once with HSE06 and twice with dielectric-dependent PBE0, 6 runs (114 atoms): 344 to 808 s each on 16 vCPUs (AMD EPYC).", "melt and quench of the film with PET-MAD, 16 runs (163 atoms): 2,691 to 2,985 s each on 4 vCPUs (AMD EPYC).", "relaxation of the sheet on the film with PET-MAD and D3, 16 runs (199 atoms): 531 to 1,310 s each on 4 vCPUs (AMD EPYC, Intel Xeon).", "r²SCAN+rVV10 relaxation of the stack in our DFT code, 16 runs (199 atoms): 141 to 781 s each on 16 vCPUs (AMD EPYC, Intel Xeon)."]}